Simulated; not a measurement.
{"formula": "RbNb3VCl11", "space_group": "Pnma", "property": "Bader charges", "method": {"name": "r²SCAN+U (U = 1 eV on V), with Bader's analysis of the density", "program": "our DFT code", "known_error": "In our tests on over 100 crystals, our DFT code's and VASP's mean charges of an element differed by 0.01 e in the median, and by about 0.3 e at most, in perchlorates, where our DFT code's match a calculation with all the electrons."}, "notes": ["Sites are numbered by element in the order of the structure's list, and are given only where an element's atoms differ by 0.05 e or more.", "A Bader charge is not an oxidation state: in a salt it's usually smaller, and in an alloy it also counts how the atoms share the space.", "Our own script averages the atoms' charges, and gives any maximum of the density on a bond between two like atoms of a non-metal or metalloid to those atoms.", "The remaining notes are on the crystal's structure and ground state.", "In our tests on five chlorides and bromides, the gap in r²SCAN with a U was up to 1.5 eV too narrow.", "r²SCAN+U can choose the wrong magnetic order, or give one to a crystal that really has none."], "structure": {"cell": {"a": 13.083, "b": 6.845, "c": 17.281}, "sites": [["Rb", "4c", 0.0087, 0.25, 0.2373], ["Nb", "4c", 0.3097, 0.25, 0.853], ["Nb", "8d", 0.2474, 0.5447, 0.4865], ["V", "4c", 0.3182, 0.25, 0.6629], ["Cl", "4c", 0.1381, 0.25, 0.91], ["Cl", "4c", 0.1723, 0.25, 0.5697], ["Cl", "4c", 0.3248, 0.25, 0.4157], ["Cl", "4c", 0.3439, 0.25, 0.0794], ["Cl", "4c", 0.4626, 0.25, 0.7546], ["Cl", "8d", 0.086, 0.5027, 0.4168], ["Cl", "8d", 0.1059, 0.0051, 0.0792], ["Cl", "8d", 0.2423, 0.0084, 0.7546]], "relaxed_in": "r²SCAN+U (U = 1 eV on V)", "starting_structure": "a measured one from the Crystallography Open Database"}, "values": {"mean_charges_e": {"Rb": 0.9, "Nb": 1.62, "V": 1.44, "Cl": -0.65}, "charges_of_unlike_sites_e": {"Cl1": -0.58, "Cl2": -0.68, "Cl3": -0.66, "Cl4": -0.6, "Cl5": -0.71, "Cl6": -0.6, "Cl7": -0.68, "Cl8": -0.7}, "mean_basin_volumes_Å3": {"Rb": 29.6, "Nb": 13.3, "V": 11.2, "Cl": 27.8}}, "ground_state": {"method": "r²SCAN+U", "program": "our DFT code", "energy_above_hull_meV_per_atom": 0, "magnetic_order": "antiferromagnetic"}, "run_times": {"this_property": ["Our DFT code, r²SCAN+U single point with Bader charges (128 atoms, 16 k-points, spin-polarised): 13 min on 32 vCPUs (Intel Xeon)."]}}